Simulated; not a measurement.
{"fragment": "SiHCl3", "formula": "SiHCl3", "face": "CoSi(100)", "about": "Part of a network of reactions for the thermal atomic layer deposition of CoSi on itself. The slab was cut from the crystal at rev-vdW-DF2's lattice (a = 4.419 Å), and is 7.5 Å thick, with its lowest 50% of atoms held and Co and Si outermost. In rev-vdW-DF2 it had the lowest surface energy, by only 1 to 3%, of 29 endings of 6 low-index faces that aren't polar, each in its smallest cell, at chemical potentials midway between those of the film's equilibria with its two neighbouring solids. In rev-vdW-DF2's tests of this slab with Cl, CO and an adatom, a finer k-mesh than the energies' moved an energy of adsorption by up to 0.008 eV (0.5%), a wider cell (where the site was the same) by 0.005 eV (0.3%), and more held layers by 0.01 eV (0.7%), where the percentages are of those energies' mean size. The clean slab has no moment in rev-vdW-DF2, but r²SCAN+rVV10 has a magnetic state that is 20 meV an atom lower, which isn't used.", "method": "Plane-wave PAW DFT. rev-vdW-DF2 made the structures and vibrations, from starts that learned potentials proposed, and r²SCAN+rVV10, optB88-vdW and RPBE are single points on those structures. optB88-vdW is close kin to rev-vdW-DF2, so their agreement shows little, and RPBE has no dispersion, so it binds large fragments too weakly. A star marks what is adsorbed. Each fragment is alone in its cell on a clean face, where a film that grows is crowded and rough. Energies are electronic, with no zero-point energy unless they say so. The slab is Co48Si48, with its lowest 48 atoms held, in a cell of 1.17 nm² by 25 Å, with a dipole correction. Its k-mesh is 2×2 shifted for structures and 3×3 for energies, which are extrapolated from a Gaussian smearing of 0.2 eV. Each energy had a search for lower electronic states. rev-vdW-DF2's also tested for a magnet, and the other methods have spin only where it found one. Free molecules and solids were relaxed in rev-vdW-DF2 too, in cells and meshes of their own, and each method has one cutoff for them and the slab. Atoms count as bonded within 1.22 times the sum of their covalent radii plus 0.1 Å, and hollows of different stacking aren't told apart. Wavenumbers are with the slab held still, so by the reduced mass the stretch of a bond to one of its atoms is too low, by up to about half where that atom is much the lighter.", "search": "The learned potential PET-MAD relaxed 112 starts, which were made by bringing the free molecule down onto the face, and as that could put its centre on the slab, 48 more that were docked. It then tried 64 changes to the lowest. Another learned potential relaxed 144 more starts. DFT relaxed 5 of the proposed structures.", "known_errors": ["Against 9 binding energies of H, O and small molecules on Ru, Rh and Ir, derived from measurements, the mean absolute error was 0.33 eV (29% of the mean size) in rev-vdW-DF2, 0.49 (43%) in r²SCAN+rVV10, 0.33 (29%) in optB88-vdW and 0.29 (25%) in RPBE. In rev-vdW-DF2, all of them were too strong. RPBE's error is mostly that of NH₃ and two alkanes, which it binds too weakly or not at all. In rev-vdW-DF2, 7 differences between them of over 0.2 eV (0.61 on average) were 25% off, and 100% had the right sign. So rev-vdW-DF2 missed our pass mark (0.2 eV and 25%, with differences under 50% off and 85% right in sign). Trends between faces are barely tested. No measured case had a halogen, a precursor or a large ligand, or was on Mo or a compound.", "A random 75 early fragments were searched again, about three times as hard and from another seed. In rev-vdW-DF2 that found a state over 0.1 eV lower (3% of a mean formation energy) in 6 of them, by at most 0.8 eV. The larger ones among them had had about 50 to 65 starts on PET-MAD, where later ones have 112."], "first_starts_that_became_something_else_on_PET-MAD": {"SiCl3* + H*": 16}, "adsorption_energy_eV": {"reaction": "SiHCl3(g) → SiHCl3*", "r²SCAN+rVV10": -1.27, "optB88-vdW": -1.19, "RPBE": 0.01, "signs": "too near zero to tell"}, "formation_energy_eV": {"reaction": "3 HCl(g) + SiH4(g) → SiHCl3* + 3 H2(g)", "r²SCAN+rVV10": -3.8, "optB88-vdW": -3.69, "RPBE": -2.13, "signs": "agree"}, "desorption": {"about": "Whole, by detailed balance with an ideal gas, assuming that every collision sticks with no barrier, on 15 sites a nm². It may react sooner. The adsorbate's atoms vibrate harmonically on a rigid slab, with imaginary modes and those under 50 cm⁻¹ raised to that, which understates the entropy of what is loosely bound.", "°C": [200, 300, 400], "rev-vdW-DF2_zero_point_change_on_adsorbing_eV": -0.01, "free_energy_of_adsorption_at_10_Pa_eV": {"rev-vdW-DF2": [0.07, 0.32, 0.57], "r²SCAN+rVV10": [0.0, 0.25, 0.5], "optB88-vdW": [0.07, 0.32, 0.57]}, "log10_rate_constant_per_s": {"rev-vdW-DF2": [4.6, 6.6, 8.0], "r²SCAN+rVV10": [3.8, 6.0, 7.5], "optB88-vdW": [4.6, 6.6, 8.0], "range": [0.8, 0.6, 0.5]}, "unbound_at_this_structure_or_too_weakly_bound_for_a_rate_in": ["RPBE"]}, "in_rev-vdW-DF2": {"bonded": "Si to 1 Co; Cl to 1 Co (×2)", "bonds_to_the_slab_Å": {"Si2–Co(s)": [2.28], "Cl4–Co(s)": [2.28], "Cl5–Co(s)": [2.33]}, "own_bonds_Å": {"Cl1–Si2": 2.11, "Si2–H3": 1.48, "Si2–Cl4": 2.37, "Si2–Cl5": 2.41}, "bader_charge_e": -0.56, "bader_charges_e": {"Cl1": -0.71, "Si2": 1.94, "H3": -0.6, "Cl4": -0.61, "Cl5": -0.57}, "work_function_eV": {"clean": 4.79, "with_it": 5.28}, "d_band_centre_of_the_bonded_atoms_when_clean_eV": -1.05, "largest_move_of_a_slab_atom_Å": 0.3, "wavenumbers_cm-1": "44 59 84 91 126 148 175 206 227 251 309 456 673 821 2175", "structure_Å": "Cl1 0.00 0.00 3.03; Si2 1.43 -1.32 2.19; H3 2.15 -2.00 3.29; Cl4 -0.11 -3.11 2.15; Cl5 3.19 0.32 2.18; Co(s) 2.31 -0.59 0.22; Co(s) -0.73 -3.64 0.03"}, "doubts": ["Some of these results are doubtful; see the notes after them."], "notes_on_the_results": {"doubts": ["It has a pose 0.54 eV lower in rev-vdW-DF2 that counts as broken, though its Si–H distance is only 1.91 Å, so its energy depends on where a bond is taken to end.", "In DFT 4 of its 5 starts didn't stay whole, and the lowest of those became SiCl3* + H*, so this minimum may be a high and short-lived one, whose energy is no guide to how strongly the face binds it."]}, "run_times": ["a search for a fragment's poses with the learned potential PET-MAD (101 atoms): 1,091 s on 16 vCPUs (AMD EPYC).", "relaxations with a learned potential, and not DFT (101 atoms): 14 s on one shared H100.", "rev-vdW-DF2 relaxation of a slab, 6 runs (96 to 101 atoms): 26 to 127 s each on 16 vCPUs (AMD EPYC).", "rev-vdW-DF2 single point on a slab, with a search for lower electronic states, 3 runs (96 to 101 atoms): 18 to 558 s each on 16 vCPUs (AMD EPYC).", "r²SCAN+rVV10 single point on a slab, with a search for lower electronic states, 2 runs (96 to 101 atoms): 173 to 206 s each on 16 vCPUs (AMD EPYC).", "optB88-vdW single point on a slab, with a search for lower electronic states, 2 runs (96 to 101 atoms): 42 to 64 s each on 16 vCPUs (AMD EPYC).", "RPBE single point on a slab, with a search for lower electronic states, 2 runs (96 to 101 atoms): 36 to 55 s each on 16 vCPUs (AMD EPYC).", "rev-vdW-DF2 force constants of an adsorbate by finite differences in the DFT code (101 atoms): 507 s on 16 vCPUs (AMD EPYC)."]}